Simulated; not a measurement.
{"formula": "BaTiO3", "space_group": "Pm-3m", "property": "the elastic constants, and the bulk, shear and Young's moduli, in HSE06", "method": {"name": "small strains in HSE06, starting from the crystal as relaxed in HSE06", "program": "dft", "run_in": "HSE06", "as_run": ["The DFT code strained the relaxed crystal in HSE06. Its stresses are corrected for a coarse k-mesh by runs of r²SCAN."], "in_general": "The crystal is relaxed in HSE06, with D3 dispersion if its ground state is in HSE06+D3 or has layers, chains or molecules, and strained slightly along each independent direction, in its magnetic order. Each cell's atoms are relaxed on a coarse k-mesh, and r²SCAN's change of stress on a fine one corrects for that, except in magnetic, correlated or nearly gapless insulators. The moduli are Hill's means at 0 K. The DFT code relaxes the crystal and each strained cell's atoms, and gives the stresses. Our own scripts combine them and fit the constants."}, "notes": ["The DFT code strained the relaxed crystal in HSE06. Its stresses are corrected for a coarse k-mesh by runs of r²SCAN."], "values": {"bulk_modulus_in_HSE06_in_GPa": 186, "shear_modulus_in_HSE06_in_GPa": 122, "Young's_modulus_in_HSE06_in_GPa": 300}, "structure": {"cell": {"a": 3.977}, "sites": [["Ba", "1a", 0, 0, 0], ["Ti", "1b", 0.5, 0.5, 0.5], ["O", "3c", 0, 0.5, 0.5]], "relaxed_in": "HSE06", "starting_structure": "a calculated one from the Materials Project"}, "notes_on_the_results": {"notes": ["Elastic constants in GPa (atoms relaxed under strains of about 1%): C₁₁ = 321, C₁₂ = 118, C₄₄ = 138.", "A polycrystal, by Hill's mean: bulk modulus 186 GPa, shear modulus 122 GPa, Young's modulus 300 GPa, Poisson's ratio 0.23.", "Held at the hybrid's lattice and not its own, and with its atoms relaxed, r²SCAN gives a bulk modulus of 192 GPa and a shear modulus of 124 GPa."]}, "run_times": {"this_calculation": ["r²SCAN relaxation in a fixed cell for the elastic constants, 3 runs (5 atoms, 250 k-points, 1 step): 2 to 5 s each on 4 vCPUs (AMD EPYC), summing to 10 s.", "HSE06 relaxation in a fixed cell for the elastic constants, 2 runs (5 atoms, 5×5×5 k-mesh, 1 step): 10 to 11 s each on 16 vCPUs (AMD EPYC).", "r²SCAN single point for the elastic constants, 4 runs (5 atoms): from 1 s (5×5×5 k-mesh) to 2 s (250 k-points) on 4 vCPUs (AMD EPYC), summing to 7 s.", "Together these used 6.7 vCPU-minutes."]}}